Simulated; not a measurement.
{"formula": "BaMg3Rh", "space_group": "Pm-3m", "property": "relaxed structure and formation energy", "method": {"name": "r²SCAN", "program": "dft", "known_error": "On alloys and other crystals with few anions or none in our tests, it missed measured formation enthalpies by 0.05 eV per atom and volumes by 1.5% on average. Its competing phases and elements may have used any of our builds. Put on one zero, their energies agreed within 0.13 meV per atom in nine of ten, but about one magnetic run in fifty ended in another state."}, "notes": ["A learned potential took the relaxation's first steps, and DFT finished it. No distortion of lower symmetry was looked for, except any that an order of spins or orbitals brings, so the crystal may be unstable against one.", "The hull is built from a list of measured and predicted phases of these elements, in the same method. Most of those were relaxed by a learned potential and then loosely by DFT, which in a few left the potential's cell as it was.", "In our tests the cohesive energies of 22 transition metals missed by 0.4 eV per atom on average, and a compound carries its elements' errors in proportion.", "The states at the Fermi level are averaged over about 0.1 eV.", "The formation energy is relative to bcc Ba, hcp Mg and fcc Rh.", "Our list of phases has no other structure of this formula, so none was compared."], "structure": {"cell": {"a": 5.13}, "sites": [["Ba", "1a", 0, 0, 0], ["Mg", "3c", 0, 0.5, 0.5], ["Rh", "1b", 0.5, 0.5, 0.5]], "relaxed_in": "r²SCAN", "before_relaxation": {"source": "a calculated one from the Alexandria database", "space_group": "Pm-3m", "cell": {"a": 5.146}, "sites": [["Ba", "1a", 0, 0, 0], ["Mg", "3c", 0, 0.5, 0.5], ["Rh", "1b", 0.5, 0.5, 0.5]]}}, "values": {"formation_energy_eV_per_atom": -0.279, "energy_above_hull_meV_per_atom": 10, "cohesive_energy_eV_per_atom": 2.8, "band_gap_eV": 0.0, "states_at_fermi_level_per_eV_per_atom": 0.59, "unenhanced_sommerfeld_coefficient_mJ_per_K2_per_mol_of_atoms": 1.38, "density_g_per_cm3": 3.85, "volume_Å3_per_atom": 26.99, "magnetic_order": "none", "dimensions_of_bonding": 3, "is_polar": false, "nearest_neighbours_Å": {"Mg–Rh": 2.56, "Ba–Mg": 3.63}, "neighbours": {"Ba": "12 Mg at 3.63 Å [cuboctahedron]", "Mg": "2 Rh at 2.56 Å (180° apart), 4 Ba at 3.63 Å and 8 Mg at 3.63 Å", "Rh": "6 Mg at 2.56 Å [octahedron]"}, "lowest_mixture_of_other_formulas": [{"formula": "Mg2Rh", "space_group": "I4/mmm", "share_of_atoms": 0.557, "formation_energy_eV_per_atom": -0.429, "structure_is_from": "the Materials Project"}, {"formula": "BaMg2", "space_group": "P6_3/mmc", "share_of_atoms": 0.343, "formation_energy_eV_per_atom": -0.097, "structure_is_from": "the Materials Project"}, {"formula": "Ba6Rh", "space_group": "Pnma", "share_of_atoms": 0.1, "formation_energy_eV_per_atom": -0.163, "structure_is_from": "Alexandria"}], "energy_above_that_mixture_meV_per_atom": 10}, "notes_on_the_results": {"notes": ["The relaxed crystal is itself among the listed phases, one from Alexandria.", "No lower state came from starting with parallel or opposed spins."]}, "run_times": {"relaxation_and_ground_state": ["The learned potential PET-MAD, first guess at the structure, which DFT may not use (5 atoms): 11 s on 4 vCPUs (AMD EPYC).", "r²SCAN single point, 8 runs: from 5 s (5 atoms, 256 k-points, light settings) to 19 s (10 atoms, 128 k-points, spin-polarised, light settings) on 4 vCPUs (AMD EPYC), summing to 82 s.", "r²SCAN relaxation (5 atoms, 250 k-points, 4 steps): 8 s on 4 vCPUs (AMD EPYC).", "r²SCAN single point with band energies (5 atoms, 500 k-points, bands at 78 k-points): 14 s on 4 vCPUs (AMD EPYC).", "Together these used 7.7 vCPU-minutes."]}}